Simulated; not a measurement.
{"formula": "LiFe(PO4)(OH)", "space_group": "P-1", "property": "magnetic ordering temperature, exchange couplings and magnons", "method": {"name": "r²SCAN+U (U = 2.5 eV on Fe) fit to collinear orders' energies, with a classical Monte Carlo", "program": "The DFT code and UppASD 6.0.2", "known_error": "On oxides and fluorides with a U it was mostly too low, and came within a quarter of the measured ordering temperature for 7 of 9 in our first test but only 1 of 11 in a second, where it gave 0.1 to 2 times the measured one, and it was far too high for a ferromagnetic iodide."}, "notes": ["The couplings are from the energies of collinear orders, with the relaxed crystal held. 27 runs were made, in cells of up to 36 atoms. The k-meshes have 30 to 60 points.", "The magnons are from linear spin-wave theory without anisotropy.", "The Curie–Weiss temperature is much rougher than an ordering temperature, and can have the wrong sign where couplings compete.", "A coupling's neighbours are the number of such pairs that an atom of its first site has, on average.", "With the same couplings, quantum spins S would have mean-field and Curie–Weiss temperatures (S + 1)/S times as large as these classical ones.", "With a U the couplings and magnons may still be too strong. Classical spins order too low, which can hide that in the temperature.", "An element's sites are numbered as they come in the structure.", "The remaining notes are on the crystal's structure and ground state.", "In our tests on oxides, the gap in r²SCAN with a U missed measured ones by 0.5 eV on average, and was about as often too wide as too narrow.", "r²SCAN+U can choose the wrong magnetic order, or give one to a crystal that really has none."], "structure": {"cell": {"a": 5.111, "b": 5.358, "c": 7.305, "alpha": 106.32, "beta": 109.22, "gamma": 97.92}, "sites": [["Li", "2i", 0.2532, 0.6068, 0.1747], ["Fe", "1a", 0, 0, 0], ["Fe", "1b", 0, 0, 0.5], ["H", "2i", 0.3574, 0.0675, 0.3451], ["P", "2i", 0.3239, 0.6357, 0.77], ["O", "2i", 0.1131, 0.6543, 0.8815], ["O", "2i", 0.1611, 0.9537, 0.2775], ["O", "2i", 0.2665, 0.7856, 0.6164], ["O", "2i", 0.314, 0.34, 0.665], ["O", "2i", 0.3674, 0.2448, 0.0667]], "relaxed_in": "r²SCAN+U (U = 2.5 eV on Fe)", "starting_structure": "a measured one from the Crystallography Open Database"}, "values": {"neel_temperature_K": 83, "mean_field_temperature_K": 196, "curie_weiss_temperature_K": -219, "model_keeps_the_order": true, "magnon_bandwidth_meV": 21, "fastest_magnon_speed_km_per_s": 10, "slowest_magnon_speed_km_per_s": 2.0, "mean_spins_with_what_they_induce_μB": {"Fe1": 5.0, "Fe2": 5.0}, "chief_couplings": [{"pair": "Fe1–Fe2", "distance_Å": 3.65, "neighbours": 2, "spins": "opposed", "J_meV": -22.2}, {"pair": "Fe1–Fe2", "distance_Å": 5.21, "neighbours": 2, "spins": "parallel", "J_meV": -0.8}, {"pair": "Fe1–Fe2", "distance_Å": 5.57, "neighbours": 2, "spins": "parallel", "J_meV": -0.35}, {"pair": "Fe1–Fe2", "distance_Å": 6.11, "neighbours": 2, "spins": "opposed", "J_meV": -2.8}, {"pair": "Fe1–Fe1", "distance_Å": 5.11, "neighbours": 2, "spins": "opposed", "J_meV": -1.3}, {"pair": "Fe1–Fe1", "distance_Å": 6.88, "neighbours": 2, "spins": "parallel", "J_meV": -0.07}, {"pair": "Fe1–Fe1", "distance_Å": 7.31, "neighbours": 2, "spins": "parallel", "J_meV": -0.3}, {"pair": "Fe1–Fe1", "distance_Å": 7.35, "neighbours": 2, "spins": "parallel", "J_meV": -0.09}, {"pair": "Fe2–Fe2", "distance_Å": 5.11, "neighbours": 2, "spins": "opposed", "J_meV": -0.16}, {"pair": "Fe2–Fe2", "distance_Å": 5.36, "neighbours": 2, "spins": "opposed", "J_meV": -2.3}, {"pair": "Fe2–Fe2", "distance_Å": 7.31, "neighbours": 2, "spins": "parallel", "J_meV": -0.24}]}, "ground_state": {"method": "r²SCAN+U", "program": "dft", "energy_above_hull_meV_per_atom": 0, "magnetic_order": "antiferromagnetic"}, "notes_on_the_results": {"notes": ["They are fitted to E = −Σ J e·e over pairs of unit vectors, so a positive J favours parallel spins. There are 16 couplings, out to 7.4 Å, which take in those of longer bonds. Of the couplings, 5 are too small to tell from none, and taken as none. The fit has no separate term for 2 bonds within that reach. The fit misses the energies by 0.05 meV per spin, where those energies span 54 meV per spin.", "All of one atom's couplings add up to: Fe1 +49.3, Fe2 +52.0 meV. In such a sum each counts as positive where it favours this order. In the model, parallel spins lie 54 meV per spin above this order, with the structure held.", "In the model this order is stable against every small turn, so no spiral, canting or other order lies lower."]}, "run_times": {"this_property": ["r²SCAN+U single point, 27 runs (spin-polarised): from 10 s to 19 s (both of those: 36 atoms, 36 k-points) on 16 vCPUs (AMD EPYC), summing to 6.5 min.", "UppASD, classical Heisenberg Monte Carlo temperature scan with the model's ground state and spin waves (4 spins and 30 couplings per cell, supercells of some thousands of spins): 37 s on 16 vCPUs (AMD EPYC).", "Together these used 1.9 vCPU-hours."]}}